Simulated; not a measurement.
{"formula": "Os2Si3", "space_group": "Pbcn", "property": "point defect", "of": {"defect": "Sb on Si's site", "site": ["Si", "8d", 0.1324, 0.3965, 0.397]}, "method": {"name": "HSE06 supercell at one k-point, with the atoms held where r²SCAN left them after a search in PBEsol, and corrected for its size", "program": "VASP 6.6.1, with our DFT code for the band gap and the permittivities, and pydefect 0.10.1 for the correction"}, "notes": ["Only the nearest neighbours are listed, so longer bonds may be left out.", "A shallow level's depth isn't the hybrid's own, since the model takes its mass and permittivity from the study in r²SCAN.", "The remaining notes are on the crystal's structure and ground state.", "In an intermetallic compound, boride, carbide or silicide of a transition metal, the gap in r²SCAN can be too wide as well as too narrow."], "caution": "The crystal's structure or ground state is in some doubt; see the notes after the results.", "structure": {"cell": {"a": 11.188, "b": 8.963, "c": 5.591}, "sites": [["Os", "4c", 0, 0.0374, 0.25], ["Os", "4c", 0, 0.577, 0.25], ["Os", "8d", 0.2449, 0.1871, 0.2377], ["Si", "8d", 0.0742, 0.2048, 0.9427], ["Si", "8d", 0.1324, 0.3965, 0.397], ["Si", "8d", 0.1804, 0.0636, 0.5895]], "relaxed_in": "r²SCAN", "starting_structure": "a calculated one from the Materials Project"}, "values": {"host_band_gap_eV": 1.42, "stable_charges": [1, 0], "transition_levels": [{"charges": "+1/0", "above_valence_band_eV": 1.42, "below_conduction_band_eV": 0.0, "kind": "shallow donor"}]}, "ground_state": {"method": "r²SCAN", "program": "our DFT code", "energy_above_hull_meV_per_atom": 0, "magnetic_order": "none"}, "notes_on_the_results": {"notes": ["Charges from +1 to −1 were calculated, in a supercell of 80 atoms whose images lie 10.6 Å apart. There, at one mean-value k-point, away from Γ, VASP relaxed 13 defect structures with PBEsol, and then, with r²SCAN, the best at each charge that the defect held. A relaxation stops, often at its first step in the second functional, once it is predicted to gain under 4 meV more in the first or 8 meV in the second, and that gain is counted. One that runs out of steps may have up to 50 meV left. The size correction (after Kumagai and Oba) uses a static permittivity of 43 to 65 by axis. Of three sites it is on the one that is lowest at a charge of +1, by 0.22 and 0.38 eV in PBEsol. Its other charges were started only there, and on another site its levels may differ.", "VASP then ran HSE06 on three of the defect's structures and on the perfect cell, with the atoms held. Those are the states that were stable in r²SCAN or might become so, and the hybrid hasn't tested any other charge. The valence-band top is the perfect cell's highest level, moved by r²SCAN's step from its k-point to the true top, and the gap of 1.4 eV is HSE06's by our DFT code. These values leave out spin–orbit coupling, which narrows the ground state's gap by 0.09 eV.", "As the Fermi level rises through the gap, the defect's charge goes from +1 to 0. (+1/0) is shallow: no deeper state of its electron was found, and a hydrogen-like model with a calculated band mass of 0.38 free-electron masses binds it by under 0.01 eV. No negative state was found to be stable in the gap (though the crossing (+1/−1) lies only 0.03 eV inside the conduction band).", "Counting from the valence-band top, the study from r²SCAN's energies, in the same gap, has (+1/0) shallow, under 0.01 eV from the conduction-band bottom by a hydrogen-like model.", "At a charge of +1, it has 4 Os at 2.45 to 2.60 Å and 2 Si at 2.82 to 2.89 Å, where Si had 4 Os at 2.34 to 2.48 Å and 2 Si at 2.73 to 2.79 Å.", "This method can miss carriers that trap themselves on low-spin Co in its oxides, so it may miss one on Os here, and a shallow level may in truth be deep. At a charge of −1 the extra electrons spread widely from each of the search's usual starting structures that settled in PBEsol, whose conduction band lies too low. So four distorted starting structures were relaxed again at a k-point where that band lies 0.27 eV higher. The lowest structure that kept those electrons localised was relaxed in r²SCAN at the usual k-point, and kept them there too.", "The remaining notes are on the crystal's structure and ground state.", "Learned potentials relaxed some other structures of this formula and put them higher, and DFT didn't calculate them, so one may still be lower."], "on_the_method": {"known_error": "Twenty donors' levels were 0.13 eV from measured ones on average, but the eight deeper than 0.1 eV were 0.3 off and the worst 1.2."}}, "run_times": {"this_property": ["Our DFT code, r²SCAN single point (40 atoms, 16 k-points): 29 s on 4 vCPUs (Intel Xeon).", "Our DFT code, HSE06 single point with band energies (40 atoms, 45 k-points, bands at 2 k-points): 3.7 min on 32 vCPUs (AMD EPYC).", "Our DFT code, r²SCAN single point with band energies (40 atoms, 32 k-points, bands at 4 k-points): 13 s on 16 vCPUs (Intel Xeon).", "Our DFT code, r²SCAN DFPT Γ-point phonons, permittivity and Born charges with their ground state (40 atoms, 54 k-points, 200-point k-mesh for the density and further k-points of its own for the field's response): 5.1 min on 16 vCPUs (AMD EPYC).", "pydefect, finite-size charge corrections, 15 runs: 2 to 3 s each on 4 vCPUs, summing to 32 s.", "Its runs, timed or not, include those on the perfect crystal, and the semilocal search for the defect's structures."]}}